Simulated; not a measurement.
{"material": "PtGa₂ on AlN(000-1)", "family": "contacts to nitride semiconductors", "design": {"semiconductor": "AlN", "face": "(000-1)", "contact": "PtGa2"}, "name": "PtGa₂ on AlN(000-1)", "semiconductor": "AlN", "semiconductor_face": "(000-1)", "contact": "PtGa2", "contact_structure": "fluorite type", "contact_space_group": "Fm-3m", "spin": "none, so any magnetic order is left out", "terminating_element": null, "segregated_element": null, "method": "Periodic cells of alternating semiconductor and contact, each with two interfaces and its own orientation of the contact, which takes the strain. The learned potential PET-MAD chose each cell's endings and arrangement. Our DFT code then relaxed all but the semiconductor's middle in r²SCAN (PAW, 480 eV). A barrier joins r²SCAN's Fermi level to the bulk's HSE06 band edges through the electrostatic potential in that middle, with spin–orbit coupling in the valence edge. It is the named face's, and the interface energy is the mean of that face's and the opposite one's. The interface energy is against the bulk semiconductor and the strained contact, whose strain energy is the learned potential's, at the chemical potentials given, which are in the middle of any range that is left free, and against the pure element for any added atoms. That with no reservoir has each cell at the potentials that favour it least, of those that the two crystals allow. A relaxation has settled once its forces are under 0.12 eV/Å and the next step promises under 0.03 eV, or once they are under 0.35 eV/Å and two steps have gained under 0.03 eV.", "check_against_measurements": {"summary": "This method failed its comparison with measurements on such contacts. Against published electron barriers of 13 contacts on GaN and AlN, it was 1.16 eV off (root mean square), though studies of n-type and p-type layers differ by more than that among themselves. Within one study, the difference between two contacts was 1.00 eV off, which is worse than the 0.42 eV of predicting none. AlGaN₂, BN, most compounds and interface energies are unchecked. That comparison came before the search was made to favour stoichiometric faces, and a rerun of most of its cases was still worse than predicting none. The calculated gaps of GaN and AlN are 3.15 and 5.61 eV, against a measured 3.43 (Liu et al., MRS Proceedings) and 6.02 (Physical Review B 82, 075208, 2010). So these values are this method's, and aren't known to be a real contact's.", "properties": {}}, "notes": ["with one cell, the barrier is that of the arrangement found, and another search could give a different one", "on this polar face the barrier is rough, as the potential's slope in the semiconductor's middle is followed in a straight line to the face", "every interface is clean and at 0 K; the search lets the outer 3 to 4 Å of each crystal mix, which for a reactive metal can take up most or all of the contact, as that may be only 11 Å thick", "the search is short and can miss the lowest arrangement, and the barriers have no image lowering or band bending", "the k-mesh is shifted to leave out the zone's centre, so states at a band's very edge aren't sampled; a negative barrier means that the Fermi level lies in the band, and its size is rough", "VASP supplied the band edges' small steps from the k-mesh to the true extrema, and the spin–orbit shift", "in choosing the cells, any more or less N than a stoichiometric face has was priced at whichever end of the semiconductor's range of chemical potentials favours it least", "the search could add or remove outer atoms, so the element that meets the contact needn't be the one that usually ends this face"], "electron_barrier_eV": 2.67, "hole_barrier_eV": 2.94, "hse06_band_gap_eV": 5.61, "interface_energy_J_per_m2": 1.94, "interface_energy_with_no_reservoir_J_per_m2": 2.2, "values_are": "means over the cells", "cells_without_a_result": 0, "barrier_standard_error_eV": 0.27, "barrier_standard_error_is": "from the 0.27 eV by which such a contact's cells usually scatter", "chemical_potentials_against_the_elements_eV": {"Al": -1.63, "N": -1.63, "Pt": -0.95, "Ga": -0.47}, "cells": [{"contact_face": "(111)", "contact_strains_percent": [-2.1, -2.1], "area_angstrom2": 58.5, "formula": "Al63Ga30N63Pt17", "electron_barrier_eV": 2.67, "hole_barrier_eV": 2.94, "interface_energy_J_per_m2": 1.94, "rough_electron_barrier_at_the_opposite_face_eV": 2.9, "k_mesh": [4, 4, 1], "largest_force_eV_per_angstrom": 0.086, "relaxation_settled": true, "thickest_mixed_layer_angstrom": 0.0, "contact_atoms": 47, "contact_atoms_over_3.6_angstrom_from_the_semiconductors": 31, "structure_from_the_learned_potential": {"lattice_angstrom": [[6.212, 5.38, 0.0], [-7.765, 2.69, 0.0], [0.158, -2.24, 36.327]], "species": ["Ga", "Ga", "Ga", "Ga", "Ga", "Ga", "Ga", "Ga", "Pt", "Pt", "Pt", "Pt", "Pt", "Al", "Al", "Al", "Al", "Al", "Al", "Al", "N", "N", "N", "N", "N", "N", "N", "Al", "Al", "Al", "Al", "Al", "Al", "Al", "N", "N", "N", "N", "N", "N", "N", "Al", "Al", "Al", "Al", "Al", "Al", "Al", "N", "N", "N", "N", "N", "N", "N", "Al", "Al", "Al", "Al", "Al", "Al", "Al", "N", "N", "N", "N", "N", "N", "N", "Al", "Al", "Al", "Al", "Al", "Al", "Al", "N", "N", "N", "N", "N", "N", "N", "Al", "Al", "Al", "Al", "Al", "Al", "Al", "N", "N", "N", "N", "N", "N", "N", "Al", "Al", "Al", "Al", "Al", "Al", "Al", "N", "N", "N", "N", "N", "N", "N", "Al", "Al", "Al", "Al", "Al", "Al", "Al", "N", "N", "N", "N", "N", "N", "N", "Al", "Al", "Al", "Al", "Al", "Al", "Al", "N", "N", "N", "N", "N", "N", "N", "Ga", "Ga", "Ga", "Ga", "Ga", "Ga", "Pt", "Pt", "Pt", "Pt", "Ga", "Ga", "Ga", "Ga", "Ga", "Ga", "Ga", "Ga", "Pt", "Pt", "Pt", "Pt", "Ga", "Ga", "Ga", "Ga", "Ga", "Ga", "Ga", "Ga", "Pt", "Pt", "Pt", "Pt"], "cartesian_positions_angstrom": [[2.008, 4.477, -15.032], [-0.951, 1.666, -14.978], [-1.724, 5.896, -14.918], [-4.701, 3.173, -14.66], [4.072, 4.595, -13.265], [0.483, 6.419, -13.205], [1.148, 2.103, -13.136], [-1.86, 3.691, -13.08], [-4.239, 4.731, -12.513], [-3.616, 1.981, -12.474], [-1.008, 1.271, -12.414], [1.789, 4.453, -12.399], [-1.732, 6.1, -12.333], [1.603, 2.729, -10.333], [-0.002, 0.014, -10.312], [0.032, 5.355, -10.308], [-4.613, 2.717, -10.302], [3.044, 5.413, -10.277], [-1.564, 2.634, -10.222], [-3.141, 5.358, -10.221], [-6.199, 3.599, -9.755], [-0.005, 3.564, -9.713], [-1.541, 6.272, -9.704], [1.515, 6.306, -9.642], [3.115, 3.621, -9.632], [-3.074, 3.58, -9.625], [-1.573, 0.849, -9.64], [-6.206, 3.591, -7.792], [0.002, 3.58, -7.765], [-1.547, 6.273, -7.752], [1.543, 6.286, -7.734], [3.102, 3.599, -7.726], [-3.101, 3.584, -7.719], [-1.556, 0.882, -7.72], [1.55, 2.683, -7.19], [-7.75, 2.686, -7.194], [-0.005, 5.369, -7.184], [-4.667, 2.701, -7.175], [-3.101, 5.386, -7.176], [-1.544, 2.681, -7.175], [3.095, 5.388, -7.157], [-4.664, 2.693, -5.264], [-3.103, 5.382, -5.262], [-1.548, 2.688, -5.262], [-0.001, 5.376, -5.266], [0.008, -0.001, -5.27], [1.551, 2.686, -5.272], [3.103, 5.381, -5.254], [-6.214, 3.587, -4.685], [3.104, 3.584, -4.69], [-3.105, 3.586, -4.691], [-1.551, 6.277, -4.688], [-1.549, 0.894, -4.69], [0.002, 3.585, -4.687], [1.548, 6.278, -4.687], [-6.212, 3.586, -2.781], [3.106, 3.586, -2.781], [-3.106, 3.586, -2.781], [-1.553, 6.276, -2.781], [-1.553, 0.897, -2.781], [0.0, 3.586, -2.781], [1.553, 6.276, -2.781], [-4.659, 2.69, -2.193], [-3.106, 5.38, -2.193], [-1.553, 2.69, -2.193], [0.0, 5.38, -2.193], [0.0, 0.0, -2.193], [1.553, 2.69, -2.193], [3.106, 5.38, -2.193], [-4.659, 2.69, -0.294], [-3.106, 5.38, -0.294], [-1.553, 2.69, -0.294], [0.0, 5.38, -0.294], [0.0, 0.0, -0.294], [1.553, 2.69, -0.294], [3.106, 5.38, -0.294], [-6.212, 3.586, 0.294], [3.106, 3.586, 0.294], [-3.106, 3.586, 0.294], [-1.553, 6.276, 0.294], [-1.553, 0.897, 0.294], [0.0, 3.586, 0.294], [1.553, 6.276, 0.294], [-6.212, 3.586, 2.193], [3.106, 3.586, 2.193], [-3.106, 3.586, 2.193], [-1.553, 6.276, 2.193], [-1.553, 0.897, 2.193], [0.0, 3.586, 2.193], [1.553, 6.276, 2.193], [-4.659, 2.69, 2.781], [-3.106, 5.38, 2.781], [-1.553, 2.69, 2.781], [0.0, 5.38, 2.781], [0.0, 0.0, 2.781], [1.553, 2.69, 2.781], [3.106, 5.38, 2.781], [-4.66, 2.69, 4.674], [-3.105, 5.38, 4.68], [-1.55, 2.689, 4.675], [0.002, 5.377, 4.674], [0.0, 0.002, 4.675], [1.553, 2.689, 4.675], [3.109, 5.381, 4.674], [-6.215, 3.586, 5.285], [3.101, 3.588, 5.275], [-3.105, 3.58, 5.275], [-1.548, 6.279, 5.275], [-1.551, 0.899, 5.285], [0.002, 3.583, 5.284], [1.553, 6.276, 5.267], [1.553, 6.276, 7.15], [-3.108, 3.576, 7.163], [3.098, 3.594, 7.163], [-1.542, 6.28, 7.163], [0.012, 3.581, 7.178], [-6.222, 3.58, 7.179], [-1.554, 0.909, 7.179], [-3.106, 5.379, 7.719], [3.102, 5.392, 7.77], [0.014, 5.376, 7.77], [-4.669, 2.68, 7.77], [-1.545, 2.707, 7.805], [1.564, 2.676, 7.806], [6.194, 5.377, 7.806], [-3.104, 5.379, 9.566], [0.054, 5.363, 9.655], [3.096, 5.433, 9.655], [-4.697, 2.654, 9.655], [-1.53, 2.734, 9.702], [6.163, 5.375, 9.704], [1.583, 2.648, 9.704], [3.16, 3.629, 10.203], [-3.168, 3.611, 10.203], [-1.541, 6.207, 10.202], [1.554, 6.276, 10.303], [0.075, 3.587, 10.306], [-6.247, 3.521, 10.306], [-1.59, 0.96, 10.307], [3.506, 3.836, 12.102], [-1.537, 5.809, 12.101], [-3.519, 3.807, 12.104], [0.602, 3.768, 12.259], [-6.354, 2.98, 12.26], [-2.015, 1.33, 12.258], [1.551, 6.275, 12.571], [5.406, 4.96, 13.509], [2.327, 2.209, 13.519], [-1.518, 3.595, 13.516], [2.869, 4.786, 14.417], [-0.402, 5.861, 14.405], [0.008, 1.797, 14.517], [-4.031, 2.8, 14.427], [-1.539, 3.558, 16.068], [2.323, 2.226, 16.077], [1.523, 6.274, 16.318], [5.414, 4.978, 16.055], [-3.869, 3.109, 16.972], [0.011, 1.79, 17.11], [-0.823, 5.846, 16.929], [3.086, 4.492, 16.954], [0.748, 4.048, 17.983], [-3.159, 5.367, 17.918], [-2.298, 1.334, 18.037], [-6.215, 2.69, 18.02], [-3.877, 3.053, 19.564], [0.034, 1.807, 19.656], [-0.894, 5.817, 19.495], [3.091, 4.528, 19.549], [-6.194, 2.572, 20.608], [-2.257, 1.343, 20.657], [-3.227, 5.323, 20.511], [0.75, 4.179, 20.547]]}, "structure_relaxed_in_r2scan": {"lattice_angstrom": [[6.212, 5.38, 0.0], [-7.765, 2.69, 0.0], [0.153, -2.111, 36.37]], "species": ["Ga", "Ga", "Ga", "Ga", "Ga", "Ga", "Ga", "Ga", "Pt", "Pt", "Pt", "Pt", "Pt", "Al", "Al", "Al", "Al", "Al", "Al", "Al", "N", "N", "N", "N", "N", "N", "N", "Al", "Al", "Al", "Al", "Al", "Al", "Al", "N", "N", "N", "N", "N", "N", "N", "Al", "Al", "Al", "Al", "Al", "Al", "Al", "N", "N", "N", "N", "N", "N", "N", "Al", "Al", "Al", "Al", "Al", "Al", "Al", "N", "N", "N", "N", "N", "N", "N", "Al", "Al", "Al", "Al", "Al", "Al", "Al", "N", "N", "N", "N", "N", "N", "N", "Al", "Al", "Al", "Al", "Al", "Al", "Al", "N", "N", "N", "N", "N", "N", "N", "Al", "Al", "Al", "Al", "Al", "Al", "Al", "N", "N", "N", "N", "N", "N", "N", "Al", "Al", "Al", "Al", "Al", "Al", "Al", "N", "N", "N", "N", "N", "N", "N", "Al", "Al", "Al", "Al", "Al", "Al", "Al", "N", "N", "N", "N", "N", "N", "N", "Ga", "Ga", "Ga", "Ga", "Ga", "Ga", "Pt", "Pt", "Pt", "Pt", "Ga", "Ga", "Ga", "Ga", "Ga", "Ga", "Ga", "Ga", "Pt", "Pt", "Pt", "Pt", "Ga", "Ga", "Ga", "Ga", "Ga", "Ga", "Ga", "Ga", "Pt", "Pt", "Pt", "Pt"], "cartesian_positions_angstrom": [[2.134, 4.349, -15.091], [-0.897, 1.59, -15.027], [-1.674, 5.773, -14.966], [-4.707, 3.05, -14.635], [4.284, 4.631, -13.372], [0.515, 6.142, -13.25], [1.218, 2.09, -13.218], [-1.949, 3.579, -13.166], [-4.228, 4.555, -12.454], [-3.667, 1.843, -12.464], [-0.949, 1.335, -12.445], [2.045, 4.364, -12.448], [-1.717, 5.939, -12.374], [1.602, 2.728, -10.363], [-0.021, 0.027, -10.329], [0.014, 5.369, -10.318], [-4.611, 2.733, -10.335], [3.041, 5.423, -10.281], [-1.572, 2.645, -10.25], [-3.146, 5.357, -10.234], [-6.21, 3.602, -9.745], [-0.006, 3.573, -9.722], [-1.553, 6.29, -9.693], [1.5, 6.314, -9.639], [3.113, 3.623, -9.624], [-3.072, 3.583, -9.604], [-1.583, 0.863, -9.628], [-6.211, 3.594, -7.814], [-0.001, 3.584, -7.795], [-1.553, 6.28, -7.77], [1.536, 6.294, -7.755], [3.099, 3.604, -7.743], [-3.102, 3.587, -7.73], [-1.56, 0.889, -7.737], [1.545, 2.689, -7.186], [-7.755, 2.692, -7.181], [-0.01, 5.373, -7.178], [-4.671, 2.706, -7.165], [-3.105, 5.392, -7.164], [-1.542, 2.688, -7.164], [3.09, 5.394, -7.151], [-4.667, 2.697, -5.271], [-3.106, 5.386, -5.267], [-1.548, 2.691, -5.268], [-0.004, 5.377, -5.276], [0.006, 0.002, -5.277], [1.548, 2.689, -5.282], [3.099, 5.385, -5.261], [-6.215, 3.592, -4.676], [3.101, 3.587, -4.681], [-3.106, 3.588, -4.682], [-1.552, 6.279, -4.679], [-1.551, 0.896, -4.68], [0.002, 3.588, -4.677], [1.546, 6.281, -4.678], [-6.212, 3.586, -2.781], [3.106, 3.586, -2.781], [-3.106, 3.586, -2.781], [-1.553, 6.276, -2.781], [-1.553, 0.897, -2.781], [0.0, 3.586, -2.781], [1.553, 6.276, -2.781], [-4.659, 2.69, -2.193], [-3.106, 5.38, -2.193], [-1.553, 2.69, -2.193], [0.0, 5.38, -2.193], [0.0, 0.0, -2.193], [1.553, 2.69, -2.193], [3.106, 5.38, -2.193], [-4.659, 2.69, -0.294], [-3.106, 5.38, -0.294], [-1.553, 2.69, -0.294], [0.0, 5.38, -0.294], [0.0, 0.0, -0.294], [1.553, 2.69, -0.294], [3.106, 5.38, -0.294], [-6.212, 3.586, 0.294], [3.106, 3.586, 0.294], [-3.106, 3.586, 0.294], [-1.553, 6.276, 0.294], [-1.553, 0.897, 0.294], [0.0, 3.586, 0.294], [1.553, 6.276, 0.294], [-6.212, 3.586, 2.193], [3.106, 3.586, 2.193], [-3.106, 3.586, 2.193], [-1.553, 6.276, 2.193], [-1.553, 0.897, 2.193], [0.0, 3.586, 2.193], [1.553, 6.276, 2.193], [-4.659, 2.69, 2.781], [-3.106, 5.38, 2.781], [-1.553, 2.69, 2.781], [0.0, 5.38, 2.781], [0.0, 0.0, 2.781], [1.553, 2.69, 2.781], [3.106, 5.38, 2.781], [-4.663, 2.69, 4.682], [-3.108, 5.38, 4.688], [-1.552, 2.69, 4.68], [-0.001, 5.377, 4.681], [-0.002, 0.002, 4.68], [1.55, 2.688, 4.681], [3.106, 5.381, 4.682], [-6.218, 3.586, 5.277], [3.099, 3.588, 5.269], [-3.106, 3.581, 5.268], [-1.55, 6.28, 5.268], [-1.552, 0.901, 5.277], [0.0, 3.583, 5.278], [1.551, 6.276, 5.26], [1.55, 6.276, 7.154], [-3.11, 3.576, 7.168], [3.095, 3.593, 7.17], [-1.546, 6.28, 7.168], [0.008, 3.579, 7.184], [-6.228, 3.58, 7.182], [-1.554, 0.91, 7.182], [-3.109, 5.379, 7.706], [3.103, 5.394, 7.745], [0.009, 5.374, 7.748], [-4.674, 2.682, 7.744], [-1.549, 2.706, 7.793], [1.559, 2.674, 7.791], [6.19, 5.377, 7.792], [-3.111, 5.38, 9.571], [0.044, 5.367, 9.652], [3.092, 5.43, 9.648], [-4.7, 2.656, 9.646], [-1.539, 2.735, 9.715], [6.162, 5.374, 9.713], [1.573, 2.65, 9.712], [3.145, 3.632, 10.169], [-3.176, 3.604, 10.176], [-1.542, 6.213, 10.18], [1.552, 6.278, 10.233], [0.065, 3.594, 10.292], [-6.248, 3.52, 10.291], [-1.592, 0.955, 10.294], [3.515, 3.752, 12.091], [-1.676, 5.797, 12.096], [-3.497, 3.884, 12.097], [0.579, 3.831, 12.255], [-6.28, 2.942, 12.258], [-2.033, 1.284, 12.258], [1.574, 6.27, 12.494], [5.433, 4.988, 13.551], [2.246, 2.219, 13.543], [-1.52, 3.535, 13.535], [2.848, 4.748, 14.367], [-0.421, 5.846, 14.328], [-0.021, 1.791, 14.565], [-4.075, 2.851, 14.391], [-1.524, 3.514, 16.08], [2.285, 2.218, 16.084], [1.525, 6.271, 16.148], [5.448, 5.015, 16.095], [-3.904, 3.098, 16.936], [-0.011, 1.795, 17.188], [-0.832, 5.823, 16.856], [3.068, 4.487, 16.893], [0.731, 4.057, 17.997], [-3.151, 5.373, 17.887], [-2.352, 1.324, 18.022], [-6.243, 2.663, 18.007], [-3.827, 3.091, 19.523], [0.079, 1.82, 19.699], [-0.793, 5.831, 19.478], [3.152, 4.532, 19.507], [-6.13, 2.594, 20.582], [-2.24, 1.365, 20.645], [-3.118, 5.36, 20.452], [0.836, 4.18, 20.566]]}}], "notes_on_the_results": {"notes": ["the search could add or remove atoms at the chemical potentials given, as if from a reservoir, and the interface energy includes what that gained; had the two crystals been their only source, with pure elements left over, the same cells would give 2.20 J/m², or less if those elements reacted in turn"]}, "run_times": ["structure search with the learned potential PET-MAD (173 atoms): 812 s on 16 vCPUs (AMD EPYC).", "r²SCAN relaxation in our DFT code (173 atoms): 427 s on 16 vCPUs (Intel Xeon).", "r²SCAN single point in our DFT code (173 atoms): 969 s on 16 vCPUs (Intel Xeon)."]}